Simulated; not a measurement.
{"formula": "Ba2MgB6O12", "space_group": "R-3", "property": "point defect", "of": {"defect": "Tb on Ba's site"}, "method": {"name": "HSE06 supercell at one k-point, with the atoms held where r²SCAN left them after a search in PBEsol, and corrected for its size, with the 4f electrons of Tb held in the core, as many as Tb³⁺ has", "program": "VASP 6.6.1, with our DFT code for the band gap and the permittivities, and pydefect 0.10.1 for the correction", "known_error": "This sort of defect wasn't checked systematically, but donors' levels deeper than 0.1 eV were 0.3 eV from measured ones on average, and anion vacancies' 0.5 eV; any level at which the 4f shell of Tb gains or loses an electron is missing, and so is any charge that needs one."}, "notes": ["Charges from +1 to −3 were calculated, in a supercell of 84 atoms whose images lie 9.9 Å apart. There, at one mean-value k-point, away from Γ, VASP relaxed 19 defect structures with PBEsol, and then, with r²SCAN, the best at each charge that the defect held. A relaxation stops, often at its first step in the second functional, once it is predicted to gain under 4 meV more in the first or 8 meV in the second, and that gain is counted. One that runs out of steps may have up to 50 meV left. The size correction (after Kumagai and Oba) uses a static permittivity of 6.5 to 7.8 by axis.", "The 4f electrons of Tb are held in the core, so any band edge, level or trapping that they would bring is left out.", "This Tb has its usual valence at a charge of +1, so at −1 and −3 the last electrons may be trapped on the host's atoms beside it. Only the nearest neighbours are listed, so longer bonds may be left out.", "The remaining notes are on the crystal's structure and ground state.", "The gap in r²SCAN is typically 20 to 30% too narrow, by our tests."], "caution": "Some of these results are doubtful; see the notes after them.", "values": {"host_band_gap_eV": 7.19, "stable_charges": null, "transition_levels": [{"charges": "+1/-1", "above_valence_band_eV": null, "below_conduction_band_eV": null}, {"charges": "-1/-3", "above_valence_band_eV": null, "below_conduction_band_eV": null}]}, "structure": {"cell": {"a": 7.079, "c": 16.611}, "sites": [["Ba", "6c", 0, 0, 0.2114], ["Mg", "3a", 0, 0, 0], ["B", "18f", 0.0563, 0.2245, 0.5885], ["O", "18f", 0.005, 0.7674, 0.0794], ["O", "18f", 0.0534, 0.2153, 0.4113]], "relaxed_in": "r²SCAN", "starting_structure": "a measured one from the Crystallography Open Database"}, "ground_state": {"method": "r²SCAN", "program": "our DFT code", "energy_above_hull_meV_per_atom": 0, "magnetic_order": "none"}, "notes_on_the_results": {"notes": ["VASP then ran HSE06 on four of the defect's structures and on the perfect cell, with the atoms held. Those are the states that were stable in r²SCAN or might become so, and the hybrid hasn't tested any other charge. The valence-band top is the perfect cell's highest level, moved by r²SCAN's step from its k-point to the true top, and the gap of 7.2 eV is HSE06's by our DFT code.", "As the Fermi level rises through the gap, the defect's charge seems to go from +1 to −1, then −3. (+1/−1) isn't settled: at a charge of 0, the search for a trapped electron found only one that has at most a quarter of its orbital on any one atom, and whose depth this method can't give. Such a carrier can still be a small polaron that one atom shares with its neighbours. By r²SCAN or r²SCAN+rVV10, with the self-interaction taken out, most that we examined had over two thirds of their orbital on seven atoms. Whatever that state's energy, the charges +1 and −1 cross 5.39 eV above the valence-band top and 1.80 eV below the conduction-band bottom, so the donor level is at least that deep. The charge of −1 may not be stable at all, since the state at a charge of 0 may lie lower. (−1/−3) isn't settled, and came out 6.19 eV above the valence-band top and 1.00 eV below the conduction-band bottom. It takes more than one electron at once (negative U), and there the charge −2 lies 0.57 eV higher.", "Counting from the valence-band top, the study from r²SCAN's energies, in the same gap, has (+1/−1) unsettled at 5.40 eV; (−1/−3) at 6.16 eV.", "At a charge of +1, it has 9 O at 2.28 to 2.92 Å and 3 B at 3.18 to 3.28 Å, where Ba had 9 O at 2.75 to 2.89 Å and 3 B at 3.29 Å, and lies 0.3 Å off the site. At a charge of −1, it has 6 O at 2.15 to 2.71 Å and 2 B at 2.58 to 3.30 Å, where Ba had 9 O at 2.75 to 2.89 Å and 3 B at 3.29 Å (of which 1 B is now 3.68 Å away and 3 O are now 3.10 to 3.43 Å away), and lies 0.6 Å off the site, and 2 B atoms have moved 0.6 to 0.7 Å off their sites. At a charge of −3, it has 6 O at 2.16 to 2.82 Å and 2 B at 2.71 to 2.94 Å, where Ba had 9 O at 2.75 to 2.89 Å and 3 B at 3.29 Å (of which 1 B is now 3.65 Å away and 3 O are now 3.15 to 3.33 Å away), and lies 0.5 Å off the site, and 4 B atoms have moved 0.7 to 0.8 Å off their sites.", "HSE06 often makes so wide a gap too narrow, by a few tenths of an eV or, in the widest, by over 2 eV, so levels may lie further from one edge or both than is given, and one just inside the true gap may be missed."]}, "run_times": {"this_property": ["Our DFT code, r²SCAN single point (21 atoms, 50 k-points): 8 s on 4 vCPUs (AMD EPYC).", "Our DFT code, HSE06 single point with band energies (21 atoms, 3×3×3 k-mesh, bands at 2 k-points): 46 s on 16 vCPUs (AMD EPYC).", "Our DFT code, r²SCAN single point with band energies (21 atoms, 80 k-points, bands at 4 k-points): 15 s on 4 vCPUs (AMD EPYC).", "Our DFT code, r²SCAN DFPT Γ-point phonons, permittivity and Born charges with their ground state (21 atoms, 50 k-points, further k-points of its own for the field's response): 28 s on 16 vCPUs (AMD EPYC).", "pydefect, finite-size charge corrections, 30 runs: 2 to 4 s each on 4 vCPUs, summing to 70 s.", "Its runs, timed or not, include those on the perfect crystal, and the semilocal search for the defect's structures."]}}